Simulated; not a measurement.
{"series": "Reduction of Co(III) with n × chloride, at a net charge of +3 − n, to Co(II), with no proton", "what_changes": "the number of ligands, n", "about": "These values are gathered from the members' own records, and the series may have further members that aren't given here. A pair of members is compared in the methods that have both. The methods disagree on it if two put it in opposite orders, each by more than any stated margin, and it's otherwise too close to tell if one is within that margin. Signs are counted likewise. A percentage is null where the mean size is within the margin. Agreement between methods doesn't show that they're right.", "quantities": [{"quantity": "standard potential against the hydrogen electrode, in V, with 12 outer waters", "methods_and_checks": ["Single points in def2-TZVPD and SMD water, with any CCSD(T) in a local approximation (DLPNO) and near its basis limit, on B3LYP-D4's structures and vibrations of the lowest forms that a learned potential proposed, at 25 °C. Any CCSD(T) has ωB97M-V's outer waters. All methods share their arrangements, which scatter by about 6 kJ/mol a solute, so small differences between members may be chance. Against 76 potentials that were measured, or follow from measured constants, ωB97M-V's values with 12 outer waters were 0.20 V off on average (34% of their mean size), with a mean error of +0.12. The other methods' average misses were: PBE0-D3(BJ) 0.19, r²SCAN-D4 0.31, CCSD(T) 0.08 (on 12). Between like-charged cases that differ only in the ion or the ligand, the 104 changes were off by 35% of their measured mean size, and 96% of the 83 of 0.2 V or more had the right sign. Within one oxidation state, the 46 changes were off by 14% of their measured mean size, and 100% of the 35 of 0.2 V or more had the right sign. The check of ωB97M-V, whose marks were 0.3 V, 50% and 85%, was passed."], "members": [{"member": "n = 1", "note": "[CoCl(H₂O)₅]²⁺ + e⁻ ⇌ [CoCl(H₂O)₅]⁺.", "ωB97M-V": 1.88, "PBE0-D3(BJ)": 2.09, "r²SCAN-D4": 1.15}, {"member": "n = 2", "note": "[CoCl₂(H₂O)₄]⁺ + e⁻ ⇌ [CoCl₂(H₂O)₄]. Its record lists a doubt.", "ωB97M-V": 1.83, "PBE0-D3(BJ)": 2.03, "r²SCAN-D4": 1.08}, {"member": "n = 4", "note": "[CoCl₄(H₂O)₂]⁻ + e⁻ ⇌ [CoCl₄]²⁻ + 2 H₂O. For a cluster of [CoCl₄(H₂O)₂]⁻: Its closed shell is unstable: letting the spins polarise lowers PBE0's energy by 0.01 eV in a small basis, but the energies are the closed shell's. Its record lists a doubt.", "ωB97M-V": 1.84, "PBE0-D3(BJ)": 2.19, "r²SCAN-D4": 1.16}], "agreement": {"margin": 0.05, "all methods": {"on_each_member's_sign": {"agree": 3, "disagree": 0}, "on_each_pair's_order": {"agree": 0, "disagree": 0, "too_close_to_tell": 3}}, "PBE0-D3(BJ) against ωB97M-V": {"on_each_member's_sign": {"agree": 3, "disagree": 0}, "on_each_pair's_order": {"agree": 0, "disagree": 0, "too_close_to_tell": 3}, "mean_difference": 0.253, "mean_absolute_difference_as_percent_of_the_mean_size": 13.7, "mean_absolute_difference_in_changes_between_members_as_percent_of_their_mean_size": null}, "r²SCAN-D4 against ωB97M-V": {"on_each_member's_sign": {"agree": 3, "disagree": 0}, "on_each_pair's_order": {"agree": 0, "disagree": 0, "too_close_to_tell": 3}, "mean_difference": -0.72, "mean_absolute_difference_as_percent_of_the_mean_size": 38.9, "mean_absolute_difference_in_changes_between_members_as_percent_of_their_mean_size": null}}}, {"quantity": "standard potential against the hydrogen electrode, in V, with no outer waters", "methods_and_checks": ["Single points in def2-TZVPD and SMD water, with any CCSD(T) in a local approximation (DLPNO) and near its basis limit, on B3LYP-D4's structures and vibrations of the lowest forms that a learned potential proposed, at 25 °C. Each species' form was chosen by ωB97M-V, allowing for outer waters, and so needn't be its lowest without them, or in another method. Against 76 potentials that were measured, or follow from measured constants, ωB97M-V's values with no outer waters were 0.47 V off on average (83% of their mean size), with a mean error of +0.43. The other methods' average misses were: PBE0-D3(BJ) 0.36, r²SCAN-D4 0.27, LC-ωPBE-D3(BJ) 0.44, CCSD(T) 0.29 (on 12). Between like-charged cases that differ only in the ion or the ligand, the 104 changes were off by 29% of their measured mean size, and 99% of the 83 of 0.2 V or more had the right sign. Within one oxidation state, the 46 changes were off by 18% of their measured mean size, and 100% of the 35 of 0.2 V or more had the right sign. The check of ωB97M-V, whose marks were 0.3 V, 50% and 85%, was missed."], "members": [{"member": "n = 1", "note": "[CoCl(H₂O)₅]²⁺ + e⁻ ⇌ [CoCl(H₂O)₅]⁺.", "ωB97M-V": 2.49, "PBE0-D3(BJ)": 2.47, "r²SCAN-D4": 1.63, "LC-ωPBE-D3(BJ)": 2.3}, {"member": "n = 2", "note": "[CoCl₂(H₂O)₄]⁺ + e⁻ ⇌ [CoCl₂(H₂O)₄]. For [CoCl₂(H₂O)₄]⁺: Its closed shell is unstable: letting the spins polarise lowers PBE0's energy by 0.01 eV in a small basis, but the energies are the closed shell's. Its record lists a doubt.", "ωB97M-V": 2.28, "PBE0-D3(BJ)": 2.22, "r²SCAN-D4": 1.38, "LC-ωPBE-D3(BJ)": 2.07}, {"member": "n = 3", "note": "[CoCl₃(H₂O)₃] + e⁻ ⇌ [CoCl₃(H₂O)₃]⁻.", "ωB97M-V": 1.97, "PBE0-D3(BJ)": 1.9, "r²SCAN-D4": 1.06, "LC-ωPBE-D3(BJ)": 1.74}, {"member": "n = 4", "note": "[CoCl₄(H₂O)₂]⁻ + e⁻ ⇌ [CoCl₄]²⁻ + 2 H₂O. For [CoCl₄(H₂O)₂]⁻: Its closed shell is unstable: letting the spins polarise lowers PBE0's energy by 0.01 eV in a small basis, but the energies are the closed shell's. Its record lists a doubt.", "ωB97M-V": 2.29, "PBE0-D3(BJ)": 2.31, "r²SCAN-D4": 1.4, "LC-ωPBE-D3(BJ)": 2.21}], "agreement": {"margin": 0.05, "all methods": {"on_each_member's_sign": {"agree": 4, "disagree": 0}, "on_each_pair's_order": {"agree": 5, "disagree": 0, "too_close_to_tell": 1}}, "PBE0-D3(BJ) against ωB97M-V": {"on_each_member's_sign": {"agree": 4, "disagree": 0}, "on_each_pair's_order": {"agree": 5, "disagree": 0, "too_close_to_tell": 1}, "mean_difference": -0.0325, "mean_absolute_difference_as_percent_of_the_mean_size": 1.9, "mean_absolute_difference_in_changes_between_members_as_percent_of_their_mean_size": 19.7}, "r²SCAN-D4 against ωB97M-V": {"on_each_member's_sign": {"agree": 4, "disagree": 0}, "on_each_pair's_order": {"agree": 5, "disagree": 0, "too_close_to_tell": 1}, "mean_difference": -0.89, "mean_absolute_difference_as_percent_of_the_mean_size": 39.4, "mean_absolute_difference_in_changes_between_members_as_percent_of_their_mean_size": 10.2}, "LC-ωPBE-D3(BJ) against ωB97M-V": {"on_each_member's_sign": {"agree": 4, "disagree": 0}, "on_each_pair's_order": {"agree": 5, "disagree": 0, "too_close_to_tell": 1}, "mean_difference": -0.178, "mean_absolute_difference_as_percent_of_the_mean_size": 7.9, "mean_absolute_difference_in_changes_between_members_as_percent_of_their_mean_size": 29.9}}}]}